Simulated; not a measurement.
{"what": "The least recoil energy that knocks F off a surface, as in sputtering and in the ion step of plasma atomic layer etching", "surface": "bare diamond(100), with symmetric dimers (2×1), then modified (added F: 16 in the cell, or 15.8 per nm²)", "kick": "It's given to the F atom, along the outward normal.", "series": "Other records change the material, its ending, the modifier, its coverage, the kicked atoms or the angle.", "method": "Born–Oppenheimer molecular dynamics in plane-wave PAW DFT, with r²SCAN in VASP, a cutoff of 400 eV and no dipole correction. It has a shifted 2×2 mesh, Gaussian smearing of 0.08 eV, whose free energy it follows, and the PAW files C, F and H.", "search": "The kicked atoms are given one common velocity, and the rest start still, at 0 K. Velocity Verlet moves them on VASP's forces, with no thermostat and a time step that keeps each move under about 0.1 Å. As bonds stretch, the electrons are solved again from spin-polarised starts, and a lower state is taken. A trial near the threshold then goes back to about where that state became the lower. The energy that it still gains is added to the outward motion of the kicked atoms and their ligands. A trial ends once the leading atom has turned back, or has come clear, with whatever it carries, by 2.5 Å more than the covalent radii's sum and at least 4 Å, or by 0.8 Å less once it's over the whole slab and pulled by under 0.2 eV/Å. One that does neither in 1.6 ps or 700 steps, or that nears the slab's next image, counts as not leaving. One that is clear counts as leaving if it has energy to spare. That is its kinetic energy along the normal, less the binding that remains and the numerical drift of the total energy, of which a hot molecule, or one with atoms that weren't kicked, is charged only its rise's share. The binding comes from the slab and the fragment calculated apart, each neutral and as it stands. Kicks are tried until one that takes it off and one that doesn't lie within 6%. That assumes that a stronger kick never does less, which can fail where the atom runs into others or can take them with it. Where that seemed likely, a weaker kick was tried too.", "limits": "This is one site and one direction, and counts only the first flight. What leaves is taken to be neutral, and the electrons stay in their lowest state that was found. Their total spin is free to change, which a real flight may be too quick for, and would then cost more. There are no vibrations, which would spread the threshold, and no spin–orbit coupling, which would lower it for a heavy open-shell atom. It isn't the ion energy at which sputtering begins, since an ion passes on only part of its energy, and that has to be turned outwards.", "check_against_measurements": "Three thresholds in r²SCAN were checked against electron-beam damage. A threshold's largest part is the energy to free an atom, which was checked by 24 elements' cohesive energies, without zero-point or spin–orbit terms. In r²SCAN those are a mean of 0.36 eV (6%) off, and the differences between elements 0.51 eV (25%), of which 94% have the right sign. The three thresholds meet the marks that were set beforehand, but those differences miss theirs, of 20%, so a comparison between elemental solids is rough. Its bonds to other elements weren't checked.", "slab": "C₁₂₈F₁₆H₁₆, over 101 Å². The slab was cut from the bulk crystal, with 8 atomic layers and a back of H-ended dimers. The lowest 3 layers and their H are held. Of the surface before its modification: In r²SCAN+rVV10 this slab is slightly lower with weak magnetic moments, which may be an artefact of the functional. The modified layer is the lowest, in r²SCAN+rVV10 in our DFT code, of those that learned potentials proposed after 21,339 trial structures. A plasma leaves a layer that is less ordered, and often thicker. Its lattice is r²SCAN+rVV10's, from our DFT code. Its free atoms were relaxed in r²SCAN in VASP, to a largest force of 0.04 eV/Å.", "threshold_in_r²SCAN": {"eV": 5.34, "between_eV": [5.196, 5.482], "found": "as the middle of those two kicks, to within 2.7%", "the_F_leaves_just_above_it_as": "F", "ratio_to_the_frozen_removal_energy": 1.13}, "the_kicked_atoms": {"about": "In r²SCAN, before the kick. Bonds are judged by distance, up to 1.25 times the covalent radii's sum, but none is counted between a compound's cations, and only one for an H on a non-metal. Bader's charges scatter by about 0.1 e between like atoms, and divide a bond between the host's own atoms unreliably.", "kicked_mass_Da": 19.0, "depth_of_the_F_under_the_highest_atom_Å": 0.0, "bonds_to_the_rest_Å": {"F–C": [1.36]}, "Bader_charges_e": {"the_kicked_F": -0.63, "mean_of_the_atoms_that_hold_it": {"C": 0.63}}, "the_slab's_gap_on_these_k_points_eV": 4.96}, "frozen_removal_energy": {"about": "The energy to take the kicked atoms far away with every atom frozen, theirs and the slab's, as single points on the r²SCAN structure. The slab and the free atoms are each neutral, and each the lowest that a few starting spins led to. The other methods start from r²SCAN's electronic states, and only rVV10 has long-range dispersion. Nothing relaxes, so it's more than a desorption energy.", "eV": {"r²SCAN": 4.73, "r²SCAN+rVV10": 4.84, "PBEsol": 5.41, "RPBE": 4.49, "HSE06": 4.71}, "the_methods": "agree that it costs energy", "spread_eV": 0.92, "spread_%_of_r²SCAN's": 19.6, "moments_in_r²SCAN_μB": {"free F": 1, "the slab that is left": 1.0}}, "trials_in_r²SCAN": [{"kick_eV": 5.196, "outcome": "the F turned back", "after_fs": 285, "steps_calculated": 117, "highest_rise_Å": 2.32, "gained_by_changes_of_spin_state_eV": 0.02, "drift_of_the_total_energy_%_of_the_kick": 1.5}, {"kick_eV": 5.482, "outcome": "F leaves", "after_fs": 104, "steps_calculated": 47, "highest_rise_Å": 2.76, "kinetic_energy_along_the_normal_eV": 0.24, "binding_that_remains_eV": 0.1, "spare_eV": 0.04, "gained_by_changes_of_spin_state_eV": 0.02, "drift_of_the_total_energy_%_of_the_kick": 1.7}, {"kick_eV": 5.784, "outcome": "F leaves", "after_fs": 63, "steps_calculated": 32, "highest_rise_Å": 2.36, "kinetic_energy_along_the_normal_eV": 0.57, "binding_that_remains_eV": 0.14, "spare_eV": 0.35, "gained_by_changes_of_spin_state_eV": 0.03, "drift_of_the_total_energy_%_of_the_kick": 1.4}, {"kick_eV": 6.916, "outcome": "F leaves", "after_fs": 42, "steps_calculated": 29, "highest_rise_Å": 2.29, "kinetic_energy_along_the_normal_eV": 1.81, "binding_that_remains_eV": 0.18, "spare_eV": 1.55, "gained_by_changes_of_spin_state_eV": 0.01, "drift_of_the_total_energy_%_of_the_kick": 1.3}], "the_slowest_flight_that_left": {"about": "In r²SCAN, after the kick of 5.482 eV. The rise, the kinetic energy and the pull are along the normal, for the centre of mass of the kicked atoms with any ligands that hung on them, less any that have broken away. Their moment is that within the PAW spheres, which hold only part of it.", "columns": ["fs", "rise_Å", "kinetic_energy_eV", "the_cell's_potential_energy_eV", "pull_back_eV_per_Å", "moment_μB"], "rows": [[7.74, 0.53, 3.53, 1.86, 4.69, 0.0], [18.48, 1.05, 1.37, 3.91, 3.52, 0.0], [36.38, 1.56, 0.53, 4.59, 0.72, 0.64], [59.78, 2.03, 0.33, 4.77, 0.28, 0.72], [88.37, 2.52, 0.25, 4.79, 0.09, 0.74]], "hardest_pull_eV_per_Å": 4.81, "at_a_rise_of_Å": 0.44, "as_F_comes_clear": {"angle_from_the_normal_deg": 27, "kinetic_energy_of_its_sideways_motion_eV": 0.06, "kinetic_energy_of_the_slab_eV": 0.32, "largest_move_of_an_atom_of_the_slab_Å": 0.23}}, "least_energy_of_a_particle_that_could_give_the_kick": {"about": "By the kinematics of one elastic head-on collision, from the r²SCAN threshold. They hold only for one direct hit from behind the atom, as by an electron that has crossed a thin foil, and aren't thresholds for a plasma's ions.", "an_ion_eV": {"He": 9.29, "Ne": 5.34, "Ar": 6.11, "Kr": 8.86, "Xe": 12.1}, "an_electron_keV": 44.3}, "tests_of_the_method": {"The frozen removal energy in r²SCAN on a Γ-centred 3×3 mesh": {"eV": 4.72, "difference_eV": 0.0, "difference_%": 0.0}}, "structure": {"about": "In Å, with atoms counted from 0.", "cell": [[10.062, 0.0, 0.0], [0.0, 10.062, 0.0], [0.0, 0.0, 22.4]], "symbols": ["C", "C", "C", "C", "C", "C", "C", "C", "C", "C", "C", "C", "C", "C", "C", "C", "C", "C", "C", "C", "C", "C", "C", "C", "C", "C", "C", "C", "C", "C", "C", "C", "C", "C", "C", "C", "C", "C", "C", "C", "C", "C", "C", "C", "C", "C", "C", "C", "H", "H", "H", "H", "H", "H", "H", "H", "H", "H", "H", "H", "H", "H", "H", "H", "C", "C", "C", "C", "C", "C", "C", "C", "C", "C", "C", "C", "C", "C", "C", "C", "C", "C", "C", "C", "C", "C", "C", "C", "C", "C", "C", "C", "C", "C", "C", "C", "C", "C", "C", "C", "C", "C", "C", "C", "F", "F", "C", "C", "C", "C", "C", "C", "C", "C", "C", "C", "C", "C", "C", "C", "C", "C", "C", "C", "C", "C", "C", "C", "C", "C", "C", "C", "C", "C", "C", "C", "C", "C", "C", "C", "C", "C", "C", "C", "C", "C", "F", "F", "F", "F", "F", "F", "F", "F", "F", "F", "F", "F", "F", "F"], "positions": [[2.516, 2.103, 3.038], [2.516, 5.511, 3.014], [2.516, 7.133, 3.038], [2.516, 0.481, 3.013], [5.032, 2.103, 3.038], [5.031, 5.511, 3.014], [5.031, 7.133, 3.038], [5.032, 0.481, 3.013], [7.547, 2.103, 3.038], [7.547, 5.511, 3.014], [7.547, 7.133, 3.038], [7.547, 0.481, 3.013], [0.001, 2.103, 3.038], [0.0, 5.511, 3.014], [0.0, 7.133, 3.038], [0.001, 0.481, 3.013], [3.774, 5.146, 3.818], [3.774, 7.481, 3.853], [3.774, 0.115, 3.818], [3.774, 2.451, 3.853], [6.289, 5.146, 3.818], [6.289, 7.481, 3.853], [6.289, 0.115, 3.818], [6.289, 2.451, 3.853], [8.804, 5.146, 3.818], [8.804, 7.481, 3.853], [8.805, 0.115, 3.818], [8.804, 2.451, 3.853], [1.258, 5.146, 3.818], [1.258, 7.481, 3.852], [1.258, 0.115, 3.818], [1.258, 2.451, 3.853], [3.774, 3.819, 4.641], [3.774, 6.286, 4.83], [3.774, 8.85, 4.641], [3.774, 1.255, 4.829], [6.289, 3.819, 4.642], [6.289, 6.286, 4.83], [6.289, 8.85, 4.641], [6.289, 1.255, 4.83], [8.804, 3.819, 4.641], [8.804, 6.286, 4.83], [8.804, 8.85, 4.641], [8.804, 1.255, 4.829], [1.258, 3.819, 4.641], [1.258, 6.286, 4.829], [1.258, 8.85, 4.641], [1.258, 1.255, 4.83], [2.516, 2.549, 2.038], [2.516, 5.096, 2.001], [2.516, 7.579, 2.038], [2.516, 0.067, 2.0], [5.032, 2.549, 2.038], [5.031, 5.096, 2.001], [5.031, 7.579, 2.038], [5.032, 0.066, 2.0], [7.547, 2.549, 2.038], [7.546, 5.096, 2.001], [7.546, 7.578, 2.038], [7.547, 0.067, 2.0], [0.001, 2.549, 2.038], [0.0, 5.096, 2.001], [0.0, 7.579, 2.038], [0.001, 0.066, 2.0], [5.031, 6.292, 5.68], [5.031, 8.846, 5.566], [7.547, 6.292, 5.68], [7.547, 8.846, 5.566], [0.0, 6.292, 5.68], [0.001, 8.846, 5.566], [2.516, 6.292, 5.68], [2.516, 8.846, 5.566], [5.031, 5.042, 6.573], [5.031, 7.59, 6.461], [7.547, 5.041, 6.573], [7.547, 7.59, 6.461], [0.001, 5.042, 6.572], [0.001, 7.59, 6.461], [2.516, 5.041, 6.573], [2.516, 7.59, 6.46], [6.289, 7.593, 7.316], [6.289, 0.011, 7.496], [8.804, 7.593, 7.316], [8.804, 0.011, 7.496], [1.258, 7.593, 7.316], [1.258, 0.011, 7.496], [3.774, 7.593, 7.316], [3.774, 0.011, 7.496], [6.289, 6.392, 8.293], [6.289, 8.753, 8.319], [8.804, 6.392, 8.293], [8.804, 8.753, 8.319], [1.258, 6.392, 8.293], [1.258, 8.753, 8.319], [3.774, 6.392, 8.293], [3.773, 8.753, 8.319], [7.547, 8.373, 9.117], [7.547, 1.726, 9.098], [0.001, 8.374, 9.117], [0.001, 1.726, 9.098], [2.516, 8.373, 9.117], [2.516, 1.726, 9.098], [5.031, 8.374, 9.117], [5.031, 1.726, 9.098], [5.031, -1.249, 10.404], [7.547, -1.249, 10.404], [5.031, 11.323, 5.68], [5.031, 13.877, 5.567], [7.547, 11.323, 5.68], [7.547, 13.877, 5.567], [0.001, 11.323, 5.68], [0.001, 13.877, 5.567], [2.516, 11.323, 5.68], [2.516, 13.877, 5.567], [5.031, 10.072, 6.572], [5.031, 12.621, 6.461], [7.547, 10.072, 6.572], [7.547, 12.621, 6.461], [0.001, 10.072, 6.572], [0.001, 12.621, 6.461], [2.516, 10.072, 6.572], [2.516, 12.621, 6.461], [6.289, 12.623, 7.316], [6.289, 5.042, 7.497], [8.804, 12.623, 7.316], [8.804, 5.042, 7.497], [1.258, 12.623, 7.316], [1.258, 5.042, 7.496], [3.774, 12.623, 7.316], [3.774, 5.042, 7.497], [6.289, 11.423, 8.293], [6.289, 13.783, 8.32], [8.804, 11.423, 8.293], [8.804, 13.783, 8.32], [1.258, 11.423, 8.293], [1.258, 13.783, 8.32], [3.774, 11.423, 8.293], [3.773, 13.783, 8.32], [7.547, 13.404, 9.117], [7.547, 6.757, 9.098], [0.001, 13.404, 9.117], [0.001, 6.757, 9.098], [2.516, 13.404, 9.117], [2.516, 6.757, 9.098], [5.031, 13.404, 9.117], [5.031, 6.757, 9.098], [5.031, 3.782, 10.404], [2.516, 8.813, 10.404], [10.062, 3.782, 10.404], [7.547, 3.782, 10.404], [0.001, 11.313, 10.373], [7.547, 6.282, 10.373], [2.516, 6.282, 10.373], [0.001, 6.283, 10.373], [7.547, 11.313, 10.373], [5.031, 11.313, 10.373], [2.516, 3.782, 10.404], [2.516, 11.313, 10.373], [5.031, 6.283, 10.373], [0.001, 8.813, 10.404]], "held_atoms": [0, 1, 2, 3, 4, 5, 6, 7, 8, 9, 10, 11, 12, 13, 14, 15, 16, 17, 18, 19, 20, 21, 22, 23, 24, 25, 26, 27, 28, 29, 30, 31, 32, 33, 34, 35, 36, 37, 38, 39, 40, 41, 42, 43, 44, 45, 46, 47, 48, 49, 50, 51, 52, 53, 54, 55, 56, 57, 58, 59, 60, 61, 62, 63], "kicked_atoms": [104], "direction_of_the_kick": [0, 0, 1], "moves_of_over_0.2_Å_by_the_end_of_the_trial_at_5.482_eV": {"F 104": [0.0, -0.76, 2.76], "F 155": [0.0, -0.22, -0.06]}}, "run_times": ["r²SCAN relaxation in VASP (160 atoms): 688 s on 32 vCPUs (AMD EPYC).", "single point in VASP (r²SCAN), 7 runs (159 to 160 atoms): 173 to 1,111 s each on 32 vCPUs (AMD EPYC, Intel Xeon).", "single points of a free atom or molecule in VASP, in several spin states (r²SCAN) (1 atoms): 45 s on 16 vCPUs (AMD EPYC).", "a leg of a r²SCAN trajectory in VASP, 11 runs (160 atoms): 4,126 to 4,852 s each on 32 vCPUs (AMD EPYC, Intel Xeon).", "single points in VASP (r²SCAN, r²SCAN+rVV10, PBEsol, RPBE), 2 runs (159 to 160 atoms): 232 to 524 s each on 32 vCPUs (AMD EPYC).", "single points of a free atom or molecule in VASP, in several spin states (r²SCAN, r²SCAN+rVV10, PBEsol, RPBE) (1 atoms): 59 s on 16 vCPUs (AMD EPYC).", "r²SCAN single point in VASP, with Bader's charges by critic2 (160 atoms): 244 s on 32 vCPUs (AMD EPYC).", "single points in VASP (r²SCAN, HSE06), 2 runs (159 to 160 atoms): 4,288 to 5,493 s each on 32 vCPUs (AMD EPYC).", "single points of a free atom or molecule in VASP, in several spin states (r²SCAN, HSE06) (1 atoms): 47 s on 16 vCPUs (AMD EPYC)."]}